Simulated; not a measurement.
{"formula": "BaLa2NbN4", "space_group": "Cmcm", "property": "optical response and colour of a metal", "method": {"name": "r²SCAN", "program": "dft", "known_error": "In our tests on 21 metals, its reflectance near 633 nm missed the measured one by 4 percentage points in the median, but by 19 to 28 in copper, TiN and AuAl₂, and in an earlier test by 38 in VN."}, "notes": ["The spectrum is that of independent particles, without local fields or spin–orbit coupling. The free electrons' damping isn't calculated, but taken as 0.1 eV. The transitions between bands are smeared by 0.1 eV, and their lifetimes, which would smooth peaks and dips, are left out.", "A reflectance is a flat surface's at normal incidence, and the colour is that of its mirror reflection in daylight. They and ε are means over polarisations. The film is free-standing and has that mean ε, and the sunlight is AM1.5G. The sphere is far smaller than the wavelength, and a value for a range is a mean over photon energy. The dip is the lowest clear local minimum from 390 to 750 nm, and its place is only rough.", "r²SCAN misplaces the f levels of La, so the transitions from or to them are unreliable.", "The lowest plasmon is taken as the first energy at which ε₁ rises through zero with an ε₂ under 2, or under 5 if that zero is sharp. The strongest peak of energy loss can lie far higher."], "values": {"unscreened_plasma_energy_of_free_electrons_eV": 2.58, "least_unscreened_plasma_energy_over_polarisations_eV": 2.02, "polarisation_of_plasmon_and_onset": "along a", "lowest_plasmon_eV": 1.41, "interband_onset_eV": null, "width_of_clear_window_above_plasmon_eV": 0.0, "reflectance_percent": {"450 nm": 25, "550 nm": 19, "633 nm": 13, "650 nm": 12}, "permittivity_at_633_nm": {"ε1": 4.3, "ε2": 0.8}, "dip_in_reflectance": {"wavelength_nm": 720, "reflectance_percent": 8}, "interband_ε2": {"0.5 eV": 28, "0.75 eV": 7.0, "1 eV": 3.9, "1.25 eV": 4.0, "1.5 eV": 2.4, "2 eV": 0.69, "3 eV": 4.2, "5 eV": 6.5}, "colour_CIELAB": {"L*": 50, "a*": -5, "b*": -12, "C*": 13}, "sunlight_absorbed_by_an_opaque_piece_percent": 71, "daylight_through_a_10_nm_film_percent": 83, "width_of_hyperbolic_range_eV": 0.0, "absorption_of_a_small_sphere_in_water_um2_per_um3": {"400 to 700 nm": 4.4, "700 to 1350 nm": 17}, "mean_interband_ε2_from_800_to_2500_nm": 6.6}, "structure": {"cell": {"a": 3.621, "b": 12.99, "c": 12.758}, "sites": [["Ba", "4c", 0, 0.0906, 0.25], ["La", "8f", 0, 0.371, 0.0346], ["Nb", "4c", 0, 0.8254, 0.25], ["N", "4a", 0, 0, 0], ["N", "4c", 0, 0.4035, 0.25], ["N", "8f", 0, 0.2593, 0.6286]], "relaxed_in": "r²SCAN", "starting_structure": "a calculated one from the Alexandria database"}, "ground_state": {"method": "r²SCAN", "program": "dft", "energy_above_hull_meV_per_atom": 90, "magnetic_order": "none"}, "notes_on_the_results": {"notes": ["The free electrons' plasma energy is 2.58 eV (3.2 along a, 2.4 along b and 2.0 along c). The plasmon is given for light polarised along a, where the crystal conducts best. With the transitions between bands, the lowest plasmon lies at 1.41 eV, where that polarisation's ε₁ rises through zero and ε₂, with the free electrons' part, is 1.8. By axis, the lowest plasmons are: 1.41 eV along a, none under 8 eV (a zero at 1.27 eV is too damped) along b and none under 8 eV (a zero at 0.97 eV is too damped) along c.", "Up to 8 eV, the mean ε₂ of the transitions between bands has a local peak of 7.0 at 4.5 eV. For light polarised along a, the ε₂ of the transitions between bands is already over 1 at 0.3 eV, the lowest energy that is looked at, so no onset is given. But it falls under 1 higher up. Counting only energies below 5 eV, it stays there longest from 1.61 eV, and that stretch ends at 2.33 eV. It is over 1 at the plasmon, so no clear window, in which it would stay under 1, opens there.", "Between 0.5 and 5 eV, a small sphere of it in water absorbs with its most prominent peak at 1.18 eV, where its cross-section for each volume is 28 μm² per μm³ and ε is −3.0 + 2.4i for the polarisation that absorbs most. By 5 eV that cross-section has risen further, to 37. The sphere's plasmon needs ε₁ near −3.5 and a small ε₂.", "From 0.97 eV to 1.40 eV, ε₁ is negative for one polarisation and positive for another. But to count as hyperbolic it has to be larger in size than ε₂ in both, and no such range is 0.05 eV wide. Within that stretch it comes nearest at 1.16 eV, where ε is −3.4 + 2.5i along a, −0.79 + 4.2i along b and 2.2 + 6.6i along c."]}, "run_times": {"this_property": ["r²SCAN single point with independent-particle optics (16 atoms, 192 k-points, 222 bands, k·p interpolation between the k-points): 4.9 min on 4 vCPUs (Intel Xeon)."]}}